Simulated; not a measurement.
{"formula": "ScMgCu", "space_group": "P-62m", "property": "orbital make-up of the electronic states", "method": {"name": "r²SCAN, with Löwdin's projections of the states", "program": "our DFT code", "known_error": "In our tests on 61 crystals, our DFT code and VASP agreed within 0.05 eV on a centre and 1 point on a share nine times in ten, but another choice of orbitals often changes a share by 10 to 60% of itself, and typically moves a centre by 0.1 eV, or by 0.3 for an early metal's d and 0.7 for a metal's p."}, "notes": ["Our DFT code projects the states on free atoms' orbitals, made orthogonal by Löwdin's method, and our own script averages over energy, so counts and shares are approximate.", "A shell's centre is the mean energy of the middle 80% of its filled states, over all its element's atoms, and its marks are the means around their 10% and 90% points. Its count includes its share of the bonds, so a formally empty shell has one too.", "Energies are from the Fermi level, and states are counted down to −12 eV, or −17 for Sc 3d. A shell may have gaps between its marks, so its centre is a mean and needn't be a level. Weight in a distant band can pull a mark far out, and the centre too.", "Densities of states are of both spins, and are converged to about 5%, except beside narrow peaks and in dips. Those at the Fermi level are averaged over about 0.1 eV, so beside a steep edge they take in its tail.", "The rest of the states lies in shells that aren't named, such as most elements' outer s, or in no orbital, as between the atoms. Most metals' empty p shells aren't projected on, so their neighbours' counts and shares take in part of that weight.", "The d shell of Sc is wide enough to take in part of the neighbours' states, so its weight in the filled states and at the Fermi level can be too high."], "values": {"filled_shells": {"Sc 3d": {"electrons_per_atom": 2.0, "centre_eV": -1.42, "lower_mark_eV": -3.7, "upper_mark_eV": -0.1}, "Cu 3d": {"electrons_per_atom": 9.8, "centre_eV": -3.27, "lower_mark_eV": -3.6, "upper_mark_eV": -2.9}}, "states_at_the_fermi_level_per_eV_per_atom": 0.82, "mean_states_per_eV_per_atom_in_ranges_from_the_fermi_level": {"−1.5 to 0 eV": 0.56, "−0.3 to 0 eV": 0.99, "0 to 0.3 eV": 0.8, "0 to 1.5 eV": 0.82}, "shares_at_the_fermi_level_percent": {"Sc 3d": 58, "Cu 3d": 4, "the rest": 38}, "states_at_the_fermi_level_per_eV_per_atom_of_its_element": {"Sc 3d": 1.44, "Cu 3d": 0.086}}, "structure": {"cell": {"a": 7.192, "c": 3.736}, "sites": [["Sc", "3f", 0.4116, 0, 0], ["Mg", "3g", 0.7487, 0, 0.5], ["Cu", "1a", 0, 0, 0], ["Cu", "2d", "1/3", "2/3", 0.5]], "relaxed_in": "r²SCAN", "starting_structure": "a calculated one from the Open Quantum Materials Database"}, "ground_state": {"method": "r²SCAN", "program": "our DFT code", "energy_above_hull_meV_per_atom": 42, "magnetic_order": "none"}, "notes_on_the_results": {"notes": ["Within 1.5 eV of the Fermi level the density of states, per eV and atom and averaged over about 0.1 eV, is highest (1.22) at the upper end of that range. Within 1.5 eV of the Fermi level it is lowest (0.27) at −1.25 eV."]}, "run_times": {"this_property": ["Our DFT code, r²SCAN single point with density of states (9 atoms, 360 k-points, 2,178-point k-mesh for the density of states): 23 s on 16 vCPUs (AMD EPYC)."]}}